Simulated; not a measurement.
{"formula": "NdB2C2", "space_group": "P4/mbm", "property": "Seebeck coefficient against doping and temperature", "of": {"carriers": "holes"}, "method": {"name": "Boltzmann equation at a constant relaxation time, on HSE06's bands without spin–orbit coupling, as our own script fitted them to its levels and r²SCAN's", "program": "Our DFT code and BoltzTraP2 26.3.1", "known_error": "In our tests on five undoped semimetals at 300 K, it had the wrong sign in two, and missed the measured coefficients by 8 to 79 μV/K, while it gave another, Fe₂VAl, a false gap of about 1 eV. In later tests with our DFT code on ScAs and WSi₂, whose bands overlap by over 1 eV, it had the right signs, and missed their small coefficients by up to 7 μV/K. Our only test on a doped crystal whose bands overlap by over 0.1 eV in r²SCAN was Cu₃SbSe₄, which is really a semiconductor, and there it missed measured coefficients by up to 370 μV/K. Those tests were with spin–orbit coupling."}, "notes": ["Each mass is that of one parabolic band with as many holes and the same conductivity or Seebeck coefficient. Those are of the holes alone, and count the undoped crystal's own among them.", "The values without an axis are for grains of all orientations side by side.", "While one sign of carrier conducts, the coefficient depends on how the relaxation time changes with energy, and not on its length. The second set of values has scattering in proportion to the density of states, which in doped crystals missed measurements by more, nearly always falling short, and sometimes had the wrong sign. Among undoped semimetals it had the measured sign in CoSi, NbP, NbAs, TaAs and ScAs, but on r²SCAN's bands not in Fe₂VAl.", "Doping only moves the Fermi level in the static crystal's bands, which is crude at 10²¹ per cm³. Phonon drag and polarons are left out, and whether the crystal can be so doped or so heated isn't calculated.", "The remaining notes are on the crystal's structure and ground state.", "Nd is calculated as trivalent, with its 4f electrons held in the core, so their moment and levels are left out. Its PAW file is pslibrary's, regenerated with an added f projector that was set by agreement with VASP."], "caution": "Some of these results are doubtful; see the notes after them.", "values": {"seebeck_coefficient_microvolt_per_K": null}, "structure": {"cell": {"a": 5.379, "c": 3.835}, "sites": [["Nd", "2a", 0, 0, 0], ["B", "4h", 0.1378, 0.6378, 0.5], ["C", "4h", 0.3391, 0.8391, 0.5]], "relaxed_in": "r²SCAN", "starting_structure": "a measured one from the Crystallography Open Database"}, "ground_state": {"method": "r²SCAN", "program": "our DFT code", "energy_above_hull_meV_per_atom": 0, "magnetic_order_without_4f_moments": "none"}, "notes_on_the_results": {"notes": ["The interpolation misses further points by about 17 meV, which is more than our check allows. So the figures are only a guide, and aren't counted as this crystal's values.", "The bands are r²SCAN's, corrected by a fit to HSE06's own levels at 64 k-points. Near the edges the fit misses a point that is left out of it by about 2 meV, on average.", "The bands have an overlap of 2.14 eV, against an overlap of 1.94 eV in r²SCAN. A narrow gap or an overlap can change much with the method, and these results with it. The 4f electrons of Nd are held in the core. That leaves out their moments, which would scatter the carriers, and their levels, which may lie in the gap and trap them.", "Within 0.3 eV of their top, the valence bands have maxima at a point near k = (0.5, 0.5, 0.25) (2 valleys) and at a point near k = (0.5, 0, 0.12) (4 valleys, 0.04 eV lower). Here k is in the reciprocal axes of the conventional cell. Valleys with a barrier of under 15 meV between them count as one.", "These bands leave out spin–orbit coupling, which our DFT code can't give with the PAW files that we made to hold 4f in the core. It would change the coefficient wherever it splits or moves a band's edge. In VASP's r²SCAN, the bands have an overlap of 1.90 eV with it, and an overlap of 1.90 eV without.", "BoltzTraP2 interpolated the bands from 777 k-points that symmetry leaves distinct, and misses further points in and around the overlap by about 17 meV.", "If the real crystal has a gap, even HSE06 may leave it too narrow or closed, since the structure was relaxed without one, which can move the bonds that set it.", "The undoped crystal's own electrons and holes change the coefficient by 10 μV/K or more up to 10²¹ per cm³ at 300 K, up to 10²¹ at 600 K and up to 10²¹ at 900 K, and the second set's often at heavier doping and lower temperature too. Those values, of which some even have their sign reversed, hang on the overlap, and on giving electrons and holes the same relaxation time.", "The undoped values hang on the overlap, and the coefficient above all on the assumption that electrons and holes have the same relaxation time. At 300, 600 and 900 K the two sets disagree even in its sign, so the bands alone don't settle it.", "No doping that was calculated gives the coefficient the carriers' own sign, so they have no power factor."]}, "run_times": {"this_property": ["Our DFT code, r²SCAN single point with band energies, 4 runs (10 atoms, 448 k-points): from 11 s (bands at 16 k-points) to 15 s (bands at 26 k-points) on 4 vCPUs (Intel Xeon), summing to 50 s.", "Our DFT code, r²SCAN single point with band energies, 3 runs (10 atoms, 448 k-points): from 5 s (bands at 237 k-points) to 10 s (bands at 255 k-points) on 16 vCPUs, summing to 22 s.", "Gaussian-process model of a hybrid's correction to the bands, 3 runs: 1 to 2 s each on 4 vCPUs, summing to 4 s.", "Our DFT code, HSE06 single point with band energies, 2 runs (10 atoms, 64 k-points, light settings): 81 s (bands at 20 k-points) and 2.2 min (bands at 28 k-points) on 16 vCPUs (Intel Xeon).", "BoltzTraP2, band interpolation and Boltzmann transport (10 atoms, 9 bands, 777 irreducible k-points): 26 s on 4 vCPUs (Intel Xeon).", "BoltzTraP2, band interpolation and search for valleys (10 atoms, 9 bands, 777 irreducible k-points): 21 s on 4 vCPUs (Intel Xeon).", "Together these used 69 vCPU-minutes."]}}